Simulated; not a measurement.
{"formula": "Au2PdGa", "space_group": "P4/mmm", "property": "Bader charges", "method": {"name": "r²SCAN, with Bader's analysis of the density", "program": "our DFT code", "known_error": "In our tests on over 100 crystals, our DFT code's and VASP's mean charges of an element differed by 0.01 e in the median, and by about 0.3 e at most, in perchlorates, where our DFT code's match a calculation with all the electrons."}, "notes": ["A Bader charge is not an oxidation state: in a salt it's usually smaller, and in an alloy it also counts how the atoms share the space.", "Our own script averages the atoms' charges, and gives any maximum of the density on a bond between two like atoms of a non-metal or metalloid to those atoms.", "Electrons between the atoms, as in an electride, count as an atom's unless the density has a maximum there.", "The values leave out spin–orbit coupling."], "values": {"mean_charges_e": {"Au": -0.32, "Pd": -0.1, "Ga": 0.73}, "mean_basin_volumes_Å3": {"Au": 18.2, "Pd": 15.8, "Ga": 12.5}}, "structure": {"cell": {"a": 4.023, "c": 3.993}, "sites": [["Au", "2e", 0, 0.5, 0.5], ["Pd", "1a", 0, 0, 0], ["Ga", "1c", 0.5, 0.5, 0]], "relaxed_in": "r²SCAN", "starting_structure": "a calculated one from the Alexandria database"}, "ground_state": {"method": "r²SCAN", "program": "our DFT code", "energy_above_hull_meV_per_atom": 98, "magnetic_order": "none"}, "notes_on_the_results": {"notes": ["The remaining notes are on the crystal's structure and ground state.", "Another structure of this formula, one from Alexandria in space group Fmmm, lies 50 meV per atom below the crystal."]}, "run_times": {"this_property": ["Our DFT code, r²SCAN single point with Bader charges (4 atoms, 3,168 k-points): 31 s on 4 vCPUs (Intel Xeon)."]}}